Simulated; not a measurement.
{"step": "Al(Me-amd)(C2H5)2* → Al(C2H5)2* + Me-amd*", "abbreviations": {"Me-amd": "N,N'-dimethylacetamidinate, C4H9N2"}, "face": "NiAl(110)", "about": "Part of a network of reactions for the thermal atomic layer deposition of NiAl on itself. The slab was cut from the crystal at rev-vdW-DF2's lattice (a = 2.881 Å), and is 6.2 Å thick, with its lowest 50% of atoms held and Al and Ni outermost. In rev-vdW-DF2 it had the lowest surface energy of 8 endings of 5 low-index faces that aren't polar, each in its smallest cell, at chemical potentials midway between those of the film's equilibria with its two neighbouring solids. In rev-vdW-DF2's tests of this slab with Cl, CO and an adatom, a finer k-mesh than the energies' moved an energy of adsorption by up to 0.02 eV (1.2%), a wider cell (where the site was the same) by 0.01 eV (1.1%), and more held layers by 0.04 eV (2.9%), where the percentages are of those energies' mean size.", "method": "Plane-wave PAW DFT in our DFT code. rev-vdW-DF2 made the structures and vibrations, from starts that learned potentials proposed, and r²SCAN+rVV10, optB88-vdW and RPBE are single points on those structures. optB88-vdW is close kin to rev-vdW-DF2, so their agreement shows little, and RPBE has no dispersion, so it binds large fragments too weakly. A star marks what is adsorbed. Each fragment is alone in its cell on a clean face, where a film that grows is crowded and rough. Energies are electronic, with no zero-point energy unless they say so. The slab is Al56Ni56, with its lowest 56 atoms held, in a cell of 1.64 nm² by 25 Å, with a dipole correction. Its k-mesh is 2×2 shifted for structures and 3×3 for energies, which are extrapolated from a Gaussian smearing of 0.2 eV. Each energy had a search for lower electronic states. rev-vdW-DF2's also tested for a magnet, and the other methods have spin only where it found one. Wavenumbers are with the slab held still, so by the reduced mass the stretch of a bond to one of its atoms is too low, by up to about half where that atom is much the lighter. Reactants and products are each at their lowest found, and apart, from runs that aren't among those timed here. Free molecules and solids were relaxed in rev-vdW-DF2 too, in cells and meshes of their own, and each method has one cutoff for them and the slab. Atoms count as bonded within 1.22 times the sum of their covalent radii plus 0.1 Å, and hollows of different stacking aren't told apart.", "search": "The learned potential PET-MAD began 32 scans, and refined the lowest, which it also tried at 24 other places. Another learned potential climbed from 32 copies of the lowest tops. DFT tried 4 of the lowest paths, and a lower one may exist. Moves between sites and conformers are taken to be faster than the step. One calculator jumped between all these structures, which is the likely cause of any warning on its trajectory's energy.", "known_errors": ["Against 15 barriers of small molecules on Ru, Rh, Ir and NiAl, derived from measurements (three are those of functionals that match molecular beams, one of them RPBE), the mean absolute error was 0.41 eV (46% of the mean size) in rev-vdW-DF2, 0.50 (55%) in r²SCAN+rVV10, 0.35 (39%) in optB88-vdW and 0.16 (18%) in RPBE. On average rev-vdW-DF2 put the 7 from the gas 0.56 eV (77%) too low, the 5 splittings on the surface 0.29 eV (31%) too low and the 3 recombinations 0.28 eV (22%) too high. In rev-vdW-DF2, 29 differences between them of over 0.2 eV (0.87 on average) were 58% off, and 86% had the right sign. So rev-vdW-DF2 missed our pass mark (0.2 eV and 25%, with differences under 50% off and 85% right in sign). RPBE met it. Trends between faces are barely tested. No measured case had a halogen, a precursor or a large ligand, or was on Mo or a silicide.", "In all 26 whole reactions that were checked against tabulated enthalpies (of metal halides, carbonyls and RuO₄), all four methods put the way from the gaseous precursor to the film too far uphill, by a mean 1.6 to 1.9 eV a molecule (47% to 57% of the mean size). Their spread doesn't show this error, and how it's shared among the steps is unknown.", "A random 162 steps were searched again on PET-MAD alone, about three times as hard and from another seed. In rev-vdW-DF2 its top was over 0.1 eV lower (about 14% of a typical barrier) in 24, and that much higher in 11. Only 10 of the lower ones were converged saddles that lead to the products, and those were at most 0.5 eV lower.", "As a test of the program alone, VASP made r²SCAN+rVV10 single points on the same structures for 1099 steps of smaller fragments without spin. Its barriers differed from our DFT code's by a mean 0.004 eV (0.6% of their mean size), and by at most 0.03."], "outcome": "The top is a saddle that was converged on DFT's forces, with a negative curvature along its mode. DFT relaxations from its two sides gave the structures before and after it. Those could stop at 0.05 eV/Å, so either may be a shelf and no true minimum.", "top_above_the_reactants_eV": {"rev-vdW-DF2": 0.36, "r²SCAN+rVV10": 0.32, "optB88-vdW": 0.4, "RPBE": 0.32, "range": "0.08 eV, 23% of their mean size (0.08 eV without RPBE)"}, "top_above_the_free_molecule_eV": {"rev-vdW-DF2": -1.11, "r²SCAN+rVV10": -1.32, "optB88-vdW": -1.16, "RPBE": 0.82, "range": "2.14 eV, 194% of their mean size (0.21 eV without RPBE)", "signs": "differ, but only by RPBE's"}, "reaction_energy_eV": {"rev-vdW-DF2": 0.12, "r²SCAN+rVV10": 0.12, "optB88-vdW": 0.15, "RPBE": -0.29, "range": "0.44 eV, 259% of their mean size (0.03 eV without RPBE)", "signs": "differ, but only by RPBE's"}, "rates": {"about": "By transition-state theory, at kT/h over the highest in free energy of the top and the two sides, with no tunnelling, diffusion or count of equivalent paths. Where two fragments meet, a constant is per site, and is to be multiplied by both coverages. The adsorbate's atoms vibrate harmonically on a rigid slab, with imaginary modes and those under 50 cm⁻¹ raised to that, which understates the entropy of what is loosely bound.", "°C": [200, 300, 400], "forward": {"rev-vdW-DF2_zero_point_change_to_the_top_eV": -0.04, "rev-vdW-DF2_prefactor_over_the_top_at_300_°C_per_s": "1.2e+13", "log10_rate_constant_per_s": {"rev-vdW-DF2": [9.6, 10.3, 10.7], "r²SCAN+rVV10": [10.1, 10.6, 11.0], "optB88-vdW": [9.1, 9.8, 10.3], "RPBE": [10.0, 10.6, 11.0], "range": [1.0, 0.8, 0.7], "range_without_RPBE": [1.0, 0.8, 0.7]}}, "backward": {"rev-vdW-DF2_zero_point_change_to_the_top_eV": 0.02, "rev-vdW-DF2_prefactor_over_the_top_at_300_°C_per_s": "6.9e+10", "log10_rate_constant_per_s": {"rev-vdW-DF2": [8.1, 8.6, 8.9], "r²SCAN+rVV10": [8.6, 8.9, 9.2], "optB88-vdW": [8.0, 8.5, 8.8], "RPBE": [4.2, 5.3, 6.1], "range": [4.4, 3.6, 3.1], "range_without_RPBE": [0.6, 0.4, 0.4]}}, "from_the_gas": {"about": "Of an ideal gas that is trapped at every collision, and then either leaves or takes this step, on 15 sites a nm².", "collisions_per_site_and_s_at_10_Pa": [6200.0, 5600.0, 5200.0], "log10_chance_per_collision": {"rev-vdW-DF2": [0.0, 0.0, -0.3], "r²SCAN+rVV10": [0.0, 0.0, 0.0], "optB88-vdW": [0.0, 0.0, -0.2], "RPBE": [-17.5, -15.8, -14.6], "range": [17.5, 15.8, 14.6], "range_without_RPBE": [0.0, 0.0, 0.3]}}}, "in_rev-vdW-DF2": {"apart": {"Al(Me-amd)(C2H5)2*": "Al to 2 Al and 2 Ni; N to 1 Al (×2)", "Al(C2H5)2*": "Al to 2 Al and 2 Ni", "Me-amd*": "N to 1 Al (×2)"}, "along_the_path": {"before": {"eV_against_the_top_on_the_structures_mesh": -0.1, "parting_Al1–N26_Å": 2.19, "bonded": "Al to 2 Al and 1 Ni; N to 1 Ni; N to 1 Al"}, "top": {"eV_against_the_top_on_the_structures_mesh": 0.0, "parting_Al1–N26_Å": 3.06, "bonded": "Al to 1 Al and 1 Ni; N to 1 Ni; N to 1 Al"}, "after": {"eV_against_the_top_on_the_structures_mesh": -0.02, "parting_Al1–N26_Å": 3.59, "bonded": "Al to 2 Al and 2 Ni; N to 1 Ni; N to 1 Al"}}, "at_the_top": {"bonds_to_the_slab_Å": {"Al1–Ni(s)": [2.39], "Al1–Al(s)": [2.99], "N20–Ni(s)": [1.98], "N26–Al(s)": [1.95]}, "own_bonds_Å": {"Al1–C2": 2.0, "C2–C5": 1.52, "Al1–C9": 2.02, "C9–C12": 1.54, "C16–N20": 1.47, "N20–C21": 1.33, "C21–C22": 1.51, "C21–N26": 1.35, "N26–C27": 1.47}, "bader_charge_e": -0.2, "bader_charges_e": {"Al1": 1.97, "C2": -0.64, "C5": 0.02, "C9": -0.66, "C12": 0.04, "C16": 0.31, "N20": -1.12, "C21": 1.01, "C22": 0.01, "N26": -1.37, "C27": 0.31}, "work_function_eV": {"clean": 4.87, "with_it": 4.09}, "d_band_centre_of_the_bonded_atoms_when_clean_eV": -1.54, "largest_move_of_a_slab_atom_Å": 0.23, "wavenumbers_cm-1": "34i 36 51 63 80 99 101 107 115 123 126 132 159 170 179 203 216 225 232 245 257 270 306 318 366 441 500 510 527 557 563 581 619 810 886 896 921 933 958 977 1002 1014 1022 1077 1088 1098 1122 1146 1149 1156 1211 1218 1341 1353 1354 1363 1370 1374 1384 1409 1413 1422 1431 1433 1439 1442 1447 1449 1451 1466 1509 2876 2879 2888 2889 2900 2911 2916 2921 2944 2950 2952 2958 2959 2979 2982 2989 2999 3007 3075", "structure_Å": "Al1 0.00 0.00 2.12; C2 -1.28 0.55 3.56; H3 -0.79 1.44 4.00; H4 -1.16 -0.24 4.34; C5 -2.75 0.84 3.31; H6 -2.89 1.69 2.63; H7 -3.27 -0.02 2.85; H8 -3.30 1.07 4.24; C9 1.80 -0.30 2.98; H10 2.40 -1.09 2.48; H11 2.35 0.63 2.76; C12 1.79 -0.54 4.50; H13 1.31 0.29 5.04; H14 2.82 -0.64 4.90; H15 1.25 -1.46 4.77; C16 2.78 -3.94 2.76; H17 3.02 -5.01 2.76; H18 3.61 -3.40 2.28; H19 2.72 -3.57 3.80; N20 1.55 -3.65 2.00; C21 0.42 -3.55 2.69; C22 0.27 -4.12 4.08; H23 1.13 -4.73 4.37; H24 -0.63 -4.75 4.10; H25 0.13 -3.33 4.84; N26 -0.66 -2.98 2.10; C27 -1.91 -2.93 2.86; H28 -1.77 -2.50 3.87; H29 -2.39 -3.92 2.97; H30 -2.62 -2.29 2.32; Al(s) 1.71 -1.06 -0.09; Ni(s) -0.64 -0.19 -0.17; Ni(s) 1.68 -3.55 0.03; Al(s) -0.72 -2.69 0.18"}}, "notes": ["Whatever has over nine atoms other than H is in a wider cell than the rest. Each energy is taken against its own cell's clean slab.", "In RPBE the reactant lies above the free molecule at this structure, so that method's rates here mean little.", "No barrier was sought between the gas and its adsorbed state."], "run_times": ["a search for a fragment's poses with the learned potential PET-MAD (142 atoms): 1,498 s on 16 vCPUs (AMD EPYC).", "a search for a step's saddles with the learned potential PET-MAD (142 atoms): 1,646 s on 16 vCPUs (AMD EPYC).", "rev-vdW-DF2 search for a saddle and its ends in our DFT code, with the learned potential PET-MAD choosing the steps, 2 runs (142 atoms): 203 to 982 s each on 16 vCPUs (AMD EPYC).", "rev-vdW-DF2 relaxation of a slab in our DFT code (112 atoms): 39 s on 16 vCPUs (AMD EPYC).", "rev-vdW-DF2 single point on a slab in our DFT code, with a search for lower electronic states, 3 runs (112 to 142 atoms): 30 to 344 s each on 16 vCPUs (AMD EPYC).", "r²SCAN+rVV10 single point on a slab in our DFT code, with a search for lower electronic states, 2 runs (112 to 142 atoms): 181 to 813 s each on 16 vCPUs (AMD EPYC, Intel Xeon).", "optB88-vdW single point on a slab in our DFT code, with a search for lower electronic states, 2 runs (112 to 142 atoms): 49 to 231 s each on 16 vCPUs (AMD EPYC, Intel Xeon).", "RPBE single point on a slab in our DFT code, with a search for lower electronic states, 2 runs (112 to 142 atoms): 39 to 60 s each on 16 vCPUs (AMD EPYC).", "searches for saddles and their ends with a learned potential, and not DFT (142 atoms): 23 s on one shared H100.", "rev-vdW-DF2 force constants of an adsorbate by finite differences in our DFT code, 5 runs (142 atoms): 907 to 4,606 s each on 16 vCPUs (AMD EPYC, Intel Xeon)."]}